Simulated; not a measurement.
{"formula": "Fe", "space_group": "P6_3/mmc", "property": "magnetocrystalline anisotropy and orbital moments", "method": {"name": "r²SCAN with spin–orbit coupling, in the projected form, by second variation, summed by tetrahedra", "program": "dft", "known_error": "On 20 ferromagnetic metals in our tests, given their measured structures and orders, it had the measured easy direction for 16 and the anisotropy constant within a factor of two for 10, but another order can reverse its sign. r²SCAN has no unique form for spins that can tilt. On 60 random magnets with small cells, in the DFT code but with smearing, older PAW data and coarser k-meshes, the spin–orbit part in its multicollinear form, which we trust less, differed from the projected form's by a median of 21%, and had the other sign for 6. In the projected form, second variation came within 10% of self-consistent runs for 56 of the 58 of those that had both."}, "notes": ["The anisotropy is for 0 K, and includes the dipolar energy. We haven't tested the orbital moments against measurements.", "An element's sites are numbered as they come in the structure.", "The remaining notes are on the crystal's structure and ground state.", "A crystal with this formula and space group has been made, but this one began from another, predicted structure, and needn't have the same arrangement of atoms.", "r²SCAN can give a metal moments that are too large, or that the real one lacks, and can choose the wrong order."], "caution": "The crystal's structure or ground state is in some doubt; see the notes after the results.", "values": {"anisotropy_constant_MJ_per_m3": -0.28, "anisotropy_energy_meV_per_magnetic_atom": -0.021, "easy_plane_at_right_angles_to": "c", "direction_is_clear_of_the_k_point_error": true, "field_that_turns_it_out_of_the_plane_T": 0.25, "spin_magnetisation_T": 2.73, "orbital_moments_μB": {"spins along c": {"Fe1": 0.046, "Fe2": 0.053}, "spins along a": {"Fe1": 0.052, "Fe2": 0.051}}}, "measured": ["Measured on Fe (phase not stated): magnetic anisotropy constant 0.048 MJ/m³ (298 K, K1, cubic).", "Measured on Fe (Im-3m): magnetic anisotropy constant 0.048 MJ/m³ (298 K).", "Measured on Fe (Im-3m): saturation magnetisation 2.14 T (290 K).", "Measured on Fe (α, Im-3m): saturation magnetisation 2.15 T (298 K).", "Measured on Fe (Im-3m): saturation magnetisation 2.15 T (purified)."], "structure": {"cell": {"a": 2.564, "c": 8.562}, "sites": [["Fe", "2a", 0, 0, 0], ["Fe", "2c", "1/3", "2/3", 0.25]], "relaxed_in": "r²SCAN", "starting_structure": "a calculated one from the Alexandria database"}, "ground_state": {"method": "r²SCAN", "program": "dft", "energy_above_hull_meV_per_atom": 131, "magnetic_order": "ferromagnetic"}, "notes_on_the_results": {"notes": ["Spin–orbit coupling is added to the collinear state by second variation. In r²SCAN the spin moments within atomic spheres are Fe1 2.96, Fe2 2.96 μB.", "The spins lie in the plane at right angles to c. Along c they cost 0.0209 meV per magnetic atom more, so K = −0.275 MJ/m³, to within about 0.026 from the k-points and how they are summed.", "In meV per magnetic atom, the energy along a less that along c is made of −0.0164 from spin–orbit coupling in second variation with smearing, −0.0015 from removing the smearing and −0.0030 from the dipolar fields between the atoms (without a sample's shape). Half the change in each element's spin–orbit energy is Fe −0.0164. That would add up to the first part if second order were exact.", "Orbital moments are means over a site's atoms, projected on orthogonalised (Löwdin) atomic orbitals, in second variation, and positive where parallel to the atom's spin.", "As a magnet it has no easy axis, and so no magnetic hardness.", "The dipolar part is summed over the spin density of the run without spin–orbit coupling. It leaves out each atom's field on itself, taking an atom to be all the points that lie nearest to it. With touching spheres as the atoms, it would be −0.0032 meV per magnetic atom, in place of −0.0030.", "In its projected form, r²SCAN sees the spin density only along the direction that is being tested, so a tilt of the spins away from that direction has no exchange field.", "The finest k-mesh has 9,000 points. The directions' energies are summed on it by tetrahedra, which have no smearing but converge more slowly with the k-mesh. The density, the spin and orbital moments and the elements' shares have a Gaussian smearing of 0.1 eV. The PAW data and the cutoff, of 561 eV, are the defaults of the DFT code.", "The remaining notes are on the crystal's structure and ground state.", "Another structure of this formula, a measured one (COD 9006587) in space group Im-3m, lies 131 meV per atom below the crystal."]}, "run_times": {"this_property": ["r²SCAN single point (4 atoms, 1,125 k-points, spin-polarised): 10 s on 4 vCPUs (Intel Xeon).", "NumPy and SciPy, dipolar sum over the spin density: 2 s on 4 vCPUs (Intel Xeon).", "r²SCAN single point with force-theorem magnetic anisotropy, continued from the converged state (4 atoms, 1,125 k-points, 9,000-point k-mesh for the non-self-consistent bands, spin-polarised): 89 s on 4 vCPUs (Intel Xeon).", "Together these used 6.7 vCPU-minutes."]}}